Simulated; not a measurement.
{"property": "core-level binding energies and their shifts (XPS)", "surface": "Si(100)-(2×1), with one H on each dimer atom", "species": "What this step leaves on the surface.", "step": "Ligand exchange on a hydrogen-ended face, on Si(100)-(2×1), with one H on each dimer atom: SiPh(OMe)₃ binds at Si–H and loses OMe as MeOH", "equation": "Si–H* + SiPh(OMe)₃ → Si–SiPh(OMe)₂* + MeOH", "notation": "A star marks what is bound to the surface. Ph is phenyl and OMe is methoxo.", "molecules": ["SiPh(OMe)₃, trimethoxy(phenyl)silane", "MeOH, methanol"], "structure_from": "r²SCAN+rVV10 in our DFT code relaxed it, after a search with a learned potential. In that functional the step's energy is +0.61 eV, where a negative one is downhill. That doesn't show that the step occurs, and the product may have lower forms.", "series": ["Core levels after a step on several surfaces: SiPh(OMe)₃ binds at X–H and loses OMe as MeOH, changing the surface", "Core levels after a step on Si(100)-(2×1), with one H on each dimer atom: a precursor of Si binds at Si–H and loses OMe as MeOH, changing the rest of the precursor"], "slab": "The slab was cut from the bulk crystal, with 7 atomic layers and an H-capped back. The lowest 2 layers and their H are held. Here its cell has 57 Si, 34 H, 8 C and 2 O in all, on 1.18 nm², which makes 0.85 of the added species per nm². This is the flat monohydride, whereas a wafer that was last cleaned in HF is rougher and richer in H.", "definition": "A binding energy is the energy that takes one electron out of that atom's core shell, with the other electrons relaxed and the nuclei held, as in the main line of an X-ray photoelectron spectrum (XPS). It counts from the clean face's vacuum level, with the substrate's own lines held where they are on the clean face, as spectra are aligned in practice. A measured spectrum counts from the sample's Fermi level, and so lies several eV lower, so it's the distances between the lines here, the substrate's included, that compare with one. A shift is this line less the other, so that a positive one is a higher binding energy. Its initial-state part is the change in the depth of the shell's Kohn–Sham level without a hole, and its final-state part is the rest, which is negative where the hole is better screened. Satellites, multiplets and vibrations are left out.", "method": "Plane-wave PAW DFT in VASP 6.6.1, in r²SCAN, HSE06 and PBEsol, all on that one structure, with a cutoff of 450 eV, real-space projectors, Gaussian smearing of 0.05 eV, a shifted 2×2 mesh, and the Coulomb kernel cut off across the vacuum. The PAW files are Si_GW, H, C and O. Each energy is the difference of two self-consistent total energies, with and without the hole (ΔSCF). The hole is spherical and has no spin, and the rest of the core is frozen. The runs have no spin. The electron leaves the slab. Our own classical correction turns the thin slab, with a hole in every cell, into a thick solid with one hole. It treats the hole as a charge in a layered dielectric (after Komsa and Pasquarello, Phys. Rev. Lett. 110, 095505, 2013), whose permittivity is the slab's own answer to a field in r²SCAN. With a hole the bands' fillings are held, with few or no empty bands, so VASP's warnings of too few bands and of their order are expected. The energy is minimised until a step gains under 3 meV, or for at most 16 steps (twice, if those still gain over 30), in PBEsol from the ground state's orbitals, and then in each other functional from the last one's. That aims at the state which grows out of the ground state, though where the hole pulls an empty level down, electrons can drift into it. HSE06 took one point of that mesh, plus r²SCAN's change from there to the whole mesh. Charges are Bader's, from critic2, and count the hole's own. They're only a rough guide to a shift, since a hole makes its atom's basin swell, and the border between two atoms of one element moves easily. So a species' gain of Bader electrons overstates what the hole draws from the slab, most of all where its atom is bonded to the surface. A bond here is a distance within about 0.4 Å of the sum of two covalent radii. For H that is 0.3 Å, so a line's fragment may be named without an H that bridges to the surface.", "scale": "The calculation gives only differences, so each functional is made to match one measured line of each element, which no shift depends on: Si 2p3/2 at 107.1 eV in SiH4 gas (our estimate from the 107.3 eV that Ozaki et al., 2016 give for Si 2p, which we take for the doublet's centre); O 1s at 539.9 eV in H2O gas (as given by Ozaki et al., 2016); C 1s at 290.84 eV in CH4 gas (as given by Wang and Chong, 2025).", "known_errors": "Our lab check was on bare and ended faces of Si, Ge, diamond and SiC, small organic molecules on Si and Ge, and bare III–V faces. r²SCAN missed 31 measured shifts between two lines of one element in one sample by 0.12 eV on average, or 25% of their mean size (HSE06 by 0.12 eV and PBEsol by 0.14 eV), and by 0.6 at most, and had the right sign in 24 of the 25 of 0.2 eV or more. It missed 6 distances between lines of unlike elements by 0.17 eV on average, or 0.06% (HSE06 by 0.16 eV and PBEsol by 0.24 eV), and by 0.3 at most. In a change of those from one species or surface to another it missed by 0.23 eV, or 25% of the changes' mean size. That met our own marks. It had no case like this one, with such a species on this sort of substrate, so these values' errors may be larger. On the molecules by which we chose the PAW files, r²SCAN's shifts differed on average from those of all-electron PySCF, whose whole core relaxes, by 0.18 eV for Si (7%; 6 molecules; 0.11 eV in the final-state part alone), 0.03 eV for O (2%; 8 molecules; 0.05 eV in the final-state part alone) and 0.05 eV for C (1%; 10 molecules; 0.03 eV in the final-state part alone). In tests on a few insulators and semiconductors, a line moved by 0.03 eV on average and 0.16 at most with the holes twice as far apart, at the same coverage (21 holes, in PBEsol); by 0.03 eV on average and 0.10 at most with a thicker slab (9 holes, in PBEsol); by 0.01 eV on average and 0.08 at most with a finer k-mesh (15 holes, in PBEsol); by 0.03 eV on average and 0.13 at most with a cutoff of 600 eV and exact projectors (9 holes, in r²SCAN). No shift of a surface species from a free molecule was checked against measurements, and such a one also has the error of the face's vacuum level. The lines are for this coverage, and include the field of the species in the other cells. In three PBEsol tests outside metals, a quarter of the coverage moved a line by 0.14 to 0.37 eV, or 14 to 27% of the species' change to the vacuum level. A line also depends on its structure: bonds 0.02 Å shorter moved one molecule's Hf 4f by 0.22 eV.", "substrate": {"about": "Its own lines are of a hole on one atom near the clean slab's middle, which is only 4 Å under its outermost atoms, moved by their initial-state shifts to the mean of that element's atoms there.", "binding_energy_eV": {"Si 2p3/2": {"r²SCAN": 103.85, "HSE06": 103.91, "PBEsol": 103.99}}, "standard_deviation_of_those_atoms'_levels_in_r²SCAN_eV": {"Si": 0.17}, "electronic_permittivity_in_the_slab's_middle_in_r²SCAN": 11.3, "change_of_the_vacuum_level_from_the_clean_face's_in_r²SCAN_eV": -0.35}, "lines": [{"line": "Si 2p3/2", "atom": "Si1", "which_is": "Si in C8H11O2Si, bonded to 2 O and C, and to Si of the surface", "atoms_like_it_with_itself": 1, "bond_lengths_ang": {"O": [1.64, 1.64], "C": [1.86], "surface Si": [2.35]}, "height_over_the_clean_face's_outermost_heavy_atom_ang": 2.2, "binding_energy_eV": {"r²SCAN": 105.57, "HSE06": 105.62, "PBEsol": 105.5}, "shifts": [{"from": "the substrate's own line", "eV": {"r²SCAN": 1.72, "HSE06": 1.71, "PBEsol": 1.51}, "initial-state_part_in_r²SCAN_eV": 0.49, "final-state_part_in_r²SCAN_eV": 1.23}, {"from": "free SiPh(OMe)3's Si bonded to 3 O and C", "eV": {"r²SCAN": -1.55, "HSE06": -1.55, "PBEsol": -1.52}, "initial-state_part_in_r²SCAN_eV": 0.42, "final-state_part_in_r²SCAN_eV": -1.97}], "in_r²SCAN": {"bader_charge_without_and_with_the_hole_e": [2.36, 1.74], "species'_gain_of_bader_electrons_with_the_hole": 0.82, "correction_for_the_hole's_images_already_included_eV": 2.93}}, {"line": "O 1s", "atom": "O2", "which_is": "O in C8H11O2Si, bonded to C and Si", "atoms_like_it_with_itself": 2, "bond_lengths_ang": {"C": [1.42], "Si": [1.64]}, "height_over_the_clean_face's_outermost_heavy_atom_ang": 2.1, "binding_energy_eV": {"r²SCAN": 536.77, "HSE06": 536.73, "PBEsol": 536.82}, "shifts": [{"from": "free SiPh(OMe)3's O bonded to C and Si", "eV": {"r²SCAN": -1.03, "HSE06": -1.04, "PBEsol": -1.08}, "initial-state_part_in_r²SCAN_eV": 0.59, "final-state_part_in_r²SCAN_eV": -1.62}], "in_r²SCAN": {"bader_charge_without_and_with_the_hole_e": [-1.4, -0.8], "species'_gain_of_bader_electrons_with_the_hole": 0.52, "correction_for_the_hole's_images_already_included_eV": 3.01}}, {"line": "C 1s", "atom": "C3", "which_is": "C in C8H11O2Si, bonded to 3 H and O", "atoms_like_it_with_itself": 2, "bond_lengths_ang": {"H": [1.09, 1.09, 1.09], "O": [1.42]}, "height_over_the_clean_face's_outermost_heavy_atom_ang": 3.3, "binding_energy_eV": {"r²SCAN": 291.19, "HSE06": 291.21, "PBEsol": 291.08}, "shifts": [{"from": "free SiPh(OMe)3's C bonded to 3 H and O", "eV": {"r²SCAN": -0.95, "HSE06": -0.95, "PBEsol": -1.0}, "initial-state_part_in_r²SCAN_eV": 0.47, "final-state_part_in_r²SCAN_eV": -1.42}], "in_r²SCAN": {"bader_charge_without_and_with_the_hole_e": [0.44, -0.58], "species'_gain_of_bader_electrons_with_the_hole": 0.36, "correction_for_the_hole's_images_already_included_eV": 3.12}}, {"line": "C 1s", "atom": "C4", "which_is": "C in C8H11O2Si, bonded to 2 C and Si", "atoms_like_it_with_itself": 1, "bond_lengths_ang": {"C": [1.4, 1.4], "Si": [1.86]}, "height_over_the_clean_face's_outermost_heavy_atom_ang": 3.4, "binding_energy_eV": {"r²SCAN": 288.77, "HSE06": 288.83, "PBEsol": 288.9}, "shifts": [{"from": "free SiPh(OMe)3's C bonded to 2 C and Si", "eV": {"r²SCAN": -0.84, "HSE06": -0.85, "PBEsol": -0.88}, "initial-state_part_in_r²SCAN_eV": 0.43, "final-state_part_in_r²SCAN_eV": -1.27}], "in_r²SCAN": {"bader_charge_without_and_with_the_hole_e": [-0.62, -1.49], "species'_gain_of_bader_electrons_with_the_hole": 0.45, "correction_for_the_hole's_images_already_included_eV": 3.22}}, {"line": "C 1s", "atom": "C5", "which_is": "C in C8H11O2Si, bonded to H and 2 C", "atoms_like_it_with_itself": 5, "bond_lengths_ang": {"H": [1.08], "C": [1.39, 1.4]}, "height_over_the_clean_face's_outermost_heavy_atom_ang": 4.0, "doubt": "Its energy was slow to settle, probably as electrons drifted into a level that the hole pulls down. So every functional's value may include some or all of that transfer, and a measured line may be split, or lie higher. ", "binding_energy_eV": {"r²SCAN": 289.26, "HSE06": 289.32, "PBEsol": 289.31}, "shifts": [{"from": "free SiPh(OMe)3's C bonded to H and 2 C (the mean of 5 such atoms, at 290.14 eV in r²SCAN, which lie from 290.06 to 290.19)", "eV": {"r²SCAN": -0.88, "HSE06": -0.88, "PBEsol": -0.91}, "initial-state_part_in_r²SCAN_eV": 0.37, "final-state_part_in_r²SCAN_eV": -1.25}], "in_r²SCAN": {"bader_charge_without_and_with_the_hole_e": [0.0, -1.23], "species'_gain_of_bader_electrons_with_the_hole": 0.37, "range_of_the_like_atoms'_initial-state_shifts_from_this_one_eV": [-0.02, 0.04], "correction_for_the_hole's_images_already_included_eV": 3.28}}, {"line": "Si 2p3/2", "atom": "Si6", "which_is": "surface Si bonded to 3 Si, and to Si of the species", "atoms_like_it_with_itself": 1, "bond_lengths_ang": {"Si": [2.36, 2.36, 2.41], "species Si": [2.35]}, "height_over_the_clean_face's_outermost_heavy_atom_ang": 0.0, "binding_energy_eV": {"r²SCAN": 103.79, "HSE06": 103.87, "PBEsol": 103.94}, "shifts": [{"from": "the substrate's own line", "eV": {"r²SCAN": -0.06, "HSE06": -0.04, "PBEsol": -0.05}, "initial-state_part_in_r²SCAN_eV": -0.18, "final-state_part_in_r²SCAN_eV": 0.12}], "in_r²SCAN": {"bader_charge_without_and_with_the_hole_e": [0.07, -1.5], "correction_for_the_hole's_images_already_included_eV": 2.6}}], "agreement_of_the_functionals": {"shifts_whose_sign_they_agree_on": 6, "shifts_whose_sign_they_disagree_on": 0, "other_shifts_within_0.1_eV_of_zero_in_one_or_more": 1, "their_mean_span": "0.07 eV, or 6% of the shifts' mean size"}, "clean_face's_top_atoms'_binding_energies_in_r²SCAN_eV": ["Si bonded to H and 3 Si, 0.0 Å deep: 104.12", "Si bonded to 4 Si, 1.2 Å deep: 103.87"], "structure": {"about": "In Å, with z along the outward normal. The atoms with lines are numbered, and the rest of the species and the slab's nearest atoms follow.", "cell_ang": [[10.872, 0.0, 0.0], [0.0, 10.872, 0.0], [0.0, 0.0, 25.0]], "atoms": ["Si1 0.00 0.00 0.00", "O2 -1.64 -0.02 -0.09", "C3 -2.48 0.13 1.05", "C4 0.66 -1.30 1.15", "C5 1.88 -1.12 1.82", "Si6 0.65 -0.49 -2.21", "C 0.02 -2.54 1.25", "C 0.58 -3.57 1.99", "C 1.79 -3.39 2.64", "C 2.44 -2.16 2.56", "H -0.92 -2.70 0.73", "H 0.06 -4.53 2.06", "H 2.23 -4.20 3.21", "H 3.38 -2.01 3.07", "H 2.39 -0.17 1.75", "C 0.27 2.69 0.06", "O 0.60 1.41 0.58", "H 0.25 2.69 -1.04", "H -0.71 3.02 0.42", "H 1.02 3.40 0.39", "H -2.02 -0.27 1.96", "H -2.72 1.19 1.21", "H -3.41 -0.41 0.86", "H -2.50 -2.85 -0.85", "Si -1.13 -1.43 -3.44", "Si 1.59 1.28 -3.45", "H -2.74 -8.02 -0.83", "Si 2.35 -2.20 -2.22", "H 3.03 2.58 -0.83", "H 5.45 0.13 -0.83", "H -0.01 -5.29 -0.82", "H 2.74 -2.59 -0.83", "Si -1.29 -6.71 -3.44", "Si -2.08 -3.21 -2.24", "Si 3.38 2.21 -2.23", "Si -0.38 -4.92 -2.22", "Si 2.87 0.00 -4.94", "Si 0.14 -2.72 -4.93", "Si -3.09 -7.64 -2.23"]}, "run_times": ["the ground state of a slab in VASP, in PBEsol and then r²SCAN, with its answer to a field (101 atoms): 631 s on 16 vCPUs (AMD EPYC).", "the ground state of a slab in VASP, in PBEsol and then r²SCAN and then HSE06 (101 atoms): 1,220 s on 16 vCPUs (AMD EPYC).", "a core hole of a slab in VASP, in PBEsol and then r²SCAN, 6 runs (101 atoms): 248 to 527 s each on 16 vCPUs (AMD EPYC, Intel Xeon).", "a core hole of a slab in VASP, in PBEsol and then r²SCAN and then HSE06, 6 runs (101 atoms): 303 to 554 s each on 16 vCPUs (AMD EPYC)."]}